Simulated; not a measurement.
{"formula": "Sr2SbO2Te2", "space_group": "C2/m", "property": "electric field gradients and quadrupole couplings", "method": {"name": "r²SCAN+rVV10", "program": "dft", "known_error": "In our tests on 74 crystals, 83 quadrupole couplings of various elements lay typically 10% from the measured ones, and within 25% four times in five, though small ones can be far off."}, "notes": ["The gradients are for atoms at rest. Vzz is the tensor's principal value of largest size. A coupling is the size of eQVzz/h, for the isotope's tabulated quadrupole moment Q (Stone, IAEA, INDC(NDS)-0833, 2021).", "Spin–orbit coupling is left out, which can move the gradients at and beside Sb and Te. In our tests it moved some heavy elements' by next to nothing, and Bi's in Bi₂Se₃ by over half."], "caution": "Some of these results are doubtful; see the notes after them.", "structure": {"cell": {"a": 12.624, "b": 4.068, "c": 7.818, "beta": 120.91}, "sites": [["Sr", "4i", 0.2021, 0, 0.7707], ["Sb", "2a", 0, 0, 0], ["O", "4i", 0.1842, 0, 0.0713], ["Te", "4i", 0.4459, 0, 0.6836]], "relaxed_in": "r²SCAN+rVV10", "starting_structure": "a calculated one from the Alexandria database"}, "values": {"sites": {"Sr": {"Vzz_1e21_V_per_m2": -5.62, "asymmetry": 0.88, "isotope": "87Sr", "quadrupole_coupling_size_MHz": 41.5, "highest_NQR_line_MHz": 6.46}, "Sb": {"Vzz_1e21_V_per_m2": 5.9, "asymmetry": 0.66, "Vzz_axis": "at 89° to its shortest bond (to O)", "isotope": "121Sb", "quadrupole_coupling_size_MHz": 77.5, "highest_NQR_line_MHz": 21.7}, "O": {"Vzz_1e21_V_per_m2": 6.65, "asymmetry": 0.07, "isotope": "17O", "quadrupole_coupling_size_MHz": 4.11, "highest_NQR_line_MHz": 1.23}, "Te": {"Vzz_1e21_V_per_m2": -36.7, "asymmetry": 0.45}}}, "ground_state": {"method": "r²SCAN+rVV10", "program": "dft", "energy_above_hull_meV_per_atom": 106, "magnetic_order": "none"}, "notes_on_the_results": {"notes": ["By Löwdin's projections, Sb's p orbital along the axis of Vzz holds 0.81 electrons, and the two across it 0.73 each on average. These counts move charge from anions to cations, so they compare only between sites with like neighbours, and to about 0.03 electron. In our tests an imbalance of under 0.2 electron followed the gradient poorly.", "At Sr, O and Te, a coarser mesh of k-points may change the gradient by up to a quarter, or by 0.04 × 10²¹ V/m² where it is small.", "Where the asymmetry is near 1, Vzz's sign and axis say little."]}, "run_times": {"this_property": ["r²SCAN+rVV10 single point with electric field gradients, 2 runs (7 atoms): 14 s (1,152 k-points) and 24 s (2,304 k-points) on 16 vCPUs.", "r²SCAN+rVV10 single point (7 atoms, 576 k-points): 15 s on 16 vCPUs (AMD EPYC).", "Together these used 14 vCPU-minutes."]}}